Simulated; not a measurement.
{"material": "amorphous SiO₂/largely crystalline HfO₂ with an oxide layer of 75% In and 25% La", "family": "dipole layers between amorphous silica and largely crystalline hafnia", "design": {"dopant": "La", "codopant": "In", "share": 75}, "added_cations_1e14_per_cm2": {"In": 5.44, "La": 1.81}, "method": "Learned potentials made this structure. NEP89 quenched the two films, and PET-MAD relaxed them, and then, with every mass set to 25 u, melted the middle of the stack at 5000 K, held it at 3200 K for 4.5 ps, cooled it to 1400 K in 9 ps and then to 100 K, and relaxed it. r²SCAN at 500 eV (PAW, Γ point, dipole correction) then relaxed it for up to 12 steps, towards 0.12 eV/Å. Atoms tagged 0 stayed where the potentials put them, and those tagged 2 moved as one body. The undoped stacks' and crystalline oxides' values were calculated beforehand in the DFT code, with the same PAW files. A threshold shift is the vacuum step of a blank, which is the same stack with a layer of HfO₂, less this stack's.", "check_against_measurements": "This method missed its check: for six elements, differences between mean shifts were 0.32 V off, where 0.25 was allowed and predicting no change gives 0.44. That supports a large change's direction, and not its size. The other quantities are unchecked. No measured shift was compared for In.", "limits": "There is no silicon channel, gate metal or fixed charge, and the layer was put at the interface by hand. The potentials have no explicit long-range electrostatics. PET-MAD's energies favour large dipoles more than r²SCAN's do, so it probably exaggerates differences between layers. The slab's free faces can set its gap. The melt's height is fixed by an assumed volume for each oxide, which the added thickness mostly repeats.", "note": "This is one small glass. Its step scatters from glass to glass by 0.6 to 1.2 V, depending on the layer, so only the mean of many is a prediction. A state's shares are as the DFT code divides it among the atoms, and another division would give other shares.", "zero_of_the_shifts": "The blank only adds HfO₂ to HfO₂, which should shift nothing, yet its vacuum step lies 0.26 ± 0.05 V from that of the stack with no layer, for an unknown cause. So the zero of these shifts is unsure by about that much, and those from the blank were mostly more negative than the measured ones. This layer's mean shift is negative from the blank and positive from the stack with no layer, so the calculation doesn't show which way it moves a threshold.", "threshold_shift_of_all_cells_V": {"mean": -0.252, "standard_error": 0.069, "cells": 127, "mean_from_the_stack_with_no_layer": 0.016}, "r2SCAN": {"vacuum_step_hafnia_less_silica_eV": -1.718, "slab_gap_eV": 4.149, "highest_filled_state_shares": {"O": 0.95, "Si": 0.0, "Hf": 0.03, "In": 0.02, "La": 0.01}, "lowest_empty_state_shares": {"O": 0.59, "Si": 0.02, "Hf": 0.12, "In": 0.25, "La": 0.02}, "threshold_shift_V": -0.281, "largest_force_left_eV_per_angstrom": 0.131, "dopants": {"In": {"effective_coordination_number": 5.26, "oxygen_bond_angstrom": 2.142, "share_of_its_oxygens_on_Si": 0.23, "share_of_its_oxygens_on_Hf": 0.81}, "La": {"effective_coordination_number": 4.22, "oxygen_bond_angstrom": 2.346, "share_of_its_oxygens_on_Si": 0.56, "share_of_its_oxygens_on_Hf": 0.33}}, "Si_O_Si_bridges": 41, "oxygens_on_one_Si": 14, "O_O_bonds": 0}, "HSE06_on_that_structure": {"vacuum_step_hafnia_less_silica_eV": -1.848, "slab_gap_eV": 5.213}, "structure_from_the_learned_potentials": {"cell_angstrom": [10.5, 10.5, 29.0], "elements": "O O O O Si O O Si O O O Si O O Si O O Si O O O O O O O O O O Si O Si O Si O O Si O Si O O O O Si O Si O O Si O O Si Si Si O O Si O O O O O Si Si O Si Si O Si Si Si O O O O O O O O O O O Hf Hf O Hf Hf O O O O O O O O O O O O O Hf O Hf O Hf O O O Hf O O O O Hf O O O O O Hf O Hf O Hf Hf Hf Hf Hf Hf Hf Hf O O O Hf Hf O O Hf O O O Hf O Hf O O In O O In In O La O O O In In O La O O O In", "tags": "10111101010011110011001101001001100010001001010101010111000000010100100111211111222121211122212122222212121112221111221211211111212212222222111211111111111111111111", "positions_angstrom": [[1.161, 1.925, 9.976], [8.316, 8.392, 5.49], [5.061, 3.732, 11.522], [0.664, 4.037, 11.605], [1.777, 3.054, 10.965], [8.959, 4.676, 12.646], [6.318, 6.711, 5.311], [4.449, 2.194, 11.794], [1.421, 1.264, 5.565], [6.925, 5.786, 17.608], [6.534, 1.057, 5.99], [5.37, 5.598, 6.003], [3.693, 9.67, 10.153], [4.564, 5.693, 9.829], [7.639, 9.682, 11.174], [2.776, 4.102, 10.246], [9.181, 1.003, 5.631], [1.27, 0.757, 8.862], [6.18, 9.752, 10.45], [2.737, 2.534, 16.258], [0.269, 9.429, 5.766], [5.67, 9.144, 5.798], [8.155, 0.687, 11.439], [2.959, 7.479, 8.921], [2.613, 5.385, 7.606], [7.663, 8.776, 12.517], [7.86, 4.992, 8.167], [8.038, 2.604, 7.348], [3.949, 4.887, 11.097], [3.978, 0.631, 5.766], [2.709, 4.539, 6.222], [9.622, 5.962, 10.271], [2.455, 8.674, 9.911], [3.137, 3.019, 6.519], [5.168, 0.045, 8.063], [8.206, 8.943, 8.39], [1.284, 9.725, 9.436], [0.126, 0.5, 6.148], [1.202, 4.577, 5.629], [2.591, 0.856, 7.935], [2.813, 2.297, 12.009], [9.595, 8.329, 7.811], [6.825, 8.054, 6.072], [3.455, 5.637, 12.431], [2.78, 1.459, 6.434], [4.865, 1.48, 10.368], [8.992, 4.563, 5.828], [10.121, 5.31, 11.69], [10.44, 6.802, 5.837], [7.413, 0.254, 19.9], [10.389, 5.257, 6.31], [1.105, 7.974, 12.706], [3.793, 6.082, 8.446], [0.139, 6.635, 12.518], [9.034, 3.572, 9.867], [5.057, 8.642, 16.026], [3.939, 5.173, 5.334], [8.042, 10.459, 7.824], [7.034, 8.044, 7.701], [0.086, 0.824, 7.761], [4.993, 6.322, 7.403], [9.786, 8.22, 6.196], [7.77, 4.099, 6.818], [8.44, 8.904, 9.976], [9.235, 4.966, 9.037], [4.982, 10.486, 9.691], [6.305, 4.276, 6.159], [5.329, 0.082, 6.44], [0.088, 10.4, 14.33], [7.97, 1.132, 6.713], [10.423, 5.112, 7.945], [1.961, 8.079, 11.343], [4.608, 7.223, 15.315], [9.819, 3.486, 20.137], [5.744, 6.999, 23.635], [7.106, 3.592, 19.195], [4.91, 8.274, 17.674], [0.311, 1.448, 13.985], [4.742, 10.44, 19.843], [9.801, 7.068, 20.018], [8.507, 1.747, 21.872], [1.787, 8.744, 23.261], [4.373, 10.496, 22.162], [2.251, 1.236, 18.907], [9.62, 3.497, 22.162], [6.068, 1.796, 19.477], [5.785, 5.242, 21.679], [9.805, 1.824, 17.934], [10.172, 8.325, 17.81], [4.54, 6.964, 19.985], [8.186, 6.993, 23.687], [2.934, 10.495, 23.686], [3.258, 5.246, 21.874], [4.817, 1.787, 17.858], [0.493, 6.997, 23.633], [2.237, 8.837, 18.163], [5.744, 3.495, 23.637], [0.536, 8.743, 21.676], [2.934, 3.495, 23.689], [1.786, 5.245, 23.261], [8.185, 10.494, 23.685], [7.039, 8.744, 23.262], [1.548, 3.76, 18.98], [1.787, 1.743, 23.261], [2.284, 6.609, 16.516], [0.535, 5.246, 21.675], [10.181, 10.406, 19.806], [0.729, 8.534, 19.522], [4.662, 3.449, 20.036], [3.257, 1.746, 21.873], [8.509, 8.744, 21.872], [8.506, 5.246, 21.871], [8.068, 8.38, 14.397], [4.321, 5.154, 18.025], [6.54, 8.947, 15.48], [4.219, 10.049, 16.008], [8.185, 3.496, 23.689], [5.785, 1.737, 21.679], [2.986, 5.843, 14.435], [0.534, 1.736, 21.677], [5.858, 5.232, 19.47], [7.629, 8.839, 18.061], [7.037, 1.743, 23.263], [8.404, 6.976, 18.356], [3.373, 6.934, 18.245], [0.316, 5.172, 19.572], [0.544, 1.915, 19.508], [8.259, 3.378, 17.391], [4.372, 3.496, 22.165], [0.968, 8.1, 16.141], [2.934, 6.995, 23.687], [5.785, 8.743, 21.679], [1.765, 6.69, 19.466], [9.623, 10.496, 22.16], [7.037, 5.245, 23.263], [3.257, 8.745, 21.872], [0.494, 3.497, 23.631], [4.372, 6.997, 22.162], [5.744, 10.496, 23.635], [0.493, 10.495, 23.633], [1.135, 9.942, 15.514], [8.576, 0.096, 18.341], [9.578, 3.671, 15.823], [9.623, 6.996, 22.16], [1.945, 7.648, 14.069], [6.807, 3.526, 16.038], [9.552, 5.362, 14.604], [7.623, 6.358, 14.668], [5.228, 1.664, 13.072], [0.961, 2.863, 15.311], [6.04, 5.504, 15.697], [7.338, 1.491, 17.677], [7.77, 2.816, 11.454], [9.485, 5.224, 18.072], [9.103, 10.036, 14.904], [0.296, 9.354, 13.03], [3.334, 3.216, 18.207], [3.584, 10.487, 17.99], [9.861, 7.379, 15.235], [4.953, 2.11, 15.377], [7.155, 6.853, 19.881], [1.262, 4.811, 14.511], [4.376, 4.497, 14.967], [6.059, 8.749, 19.59]]}, "structure_after_r2SCAN": {"cell_angstrom": [10.5, 10.5, 29.0], "elements": "O O O O Si O O Si O O O Si O O Si O O Si O O O O O O O O O O Si O Si O Si O O Si O Si O O O O Si O Si O O Si O O Si Si Si O O Si O O O O O Si Si O Si Si O Si Si Si O O O O O O O O O O O Hf Hf O Hf Hf O O O O O O O O O O O O O Hf O Hf O Hf O O O Hf O O O O Hf O O O O O Hf O Hf O Hf Hf Hf Hf Hf Hf Hf Hf O O O Hf Hf O O Hf O O O Hf O Hf O O In O O In In O La O O O In In O La O O O In", "tags": "10111101010011110011001101001001100010001001010101010111000000010100100111211111222121211122212122222212121112221111221211211111212212222222111211111111111111111111", "positions_angstrom": [[1.17, 1.885, 10.0], [8.316, 8.392, 5.49], [5.137, 3.675, 11.422], [0.778, 4.062, 11.495], [1.849, 3.027, 10.912], [8.992, 4.479, 12.535], [6.318, 6.711, 5.311], [4.477, 2.158, 11.651], [1.421, 1.264, 5.565], [7.019, 5.386, 17.234], [6.534, 1.057, 5.99], [5.37, 5.598, 6.003], [3.768, 9.524, 10.184], [4.632, 5.668, 9.767], [7.684, 9.675, 11.185], [2.891, 3.967, 10.112], [9.181, 1.003, 5.631], [1.27, 0.757, 8.862], [6.232, 9.952, 10.494], [2.913, 2.167, 15.922], [0.269, 9.429, 5.766], [5.67, 9.144, 5.798], [8.344, 0.604, 11.511], [2.923, 7.428, 8.956], [2.613, 5.385, 7.606], [7.689, 8.705, 12.478], [7.86, 4.992, 8.167], [8.038, 2.604, 7.348], [4.02, 4.806, 10.97], [3.978, 0.631, 5.766], [2.709, 4.539, 6.222], [9.599, 5.987, 10.246], [2.446, 8.644, 9.924], [3.137, 3.019, 6.519], [5.168, 0.045, 8.063], [8.206, 8.943, 8.39], [1.326, 9.729, 9.434], [0.126, 0.5, 6.148], [1.202, 4.577, 5.629], [2.591, 0.856, 7.935], [2.868, 2.314, 12.017], [9.595, 8.329, 7.811], [6.825, 8.054, 6.072], [3.453, 5.567, 12.246], [2.78, 1.459, 6.434], [4.658, 1.479, 10.189], [8.992, 4.563, 5.828], [10.102, 5.186, 11.578], [10.44, 6.802, 5.837], [7.572, -0.29, 19.303], [10.389, 5.257, 6.31], [1.03, 7.797, 12.678], [3.793, 6.082, 8.446], [0.091, 6.466, 12.498], [9.085, 3.588, 9.888], [5.122, 8.316, 15.676], [3.939, 5.173, 5.334], [8.042, 10.459, 7.824], [7.034, 8.044, 7.701], [0.086, 0.824, 7.761], [4.993, 6.322, 7.403], [9.786, 8.22, 6.196], [7.77, 4.099, 6.818], [8.408, 8.874, 9.968], [9.235, 4.966, 9.037], [4.96, 10.462, 9.672], [6.305, 4.276, 6.159], [5.329, 0.082, 6.44], [0.061, 10.164, 14.432], [7.97, 1.132, 6.713], [10.423, 5.112, 7.945], [1.846, 8.085, 11.333], [4.71, 6.888, 14.988], [9.954, 3.031, 19.704], [5.897, 6.538, 23.211], [7.255, 3.13, 18.771], [4.993, 7.953, 17.326], [0.268, 1.137, 13.886], [4.874, 10.005, 19.485], [9.941, 6.62, 19.604], [8.66, 1.286, 21.449], [1.94, 8.283, 22.838], [4.526, 10.035, 21.738], [2.407, 0.856, 18.566], [9.773, 3.037, 21.738], [6.28, 1.295, 19.049], [5.938, 4.781, 21.255], [9.977, 1.38, 17.442], [10.262, 8.056, 17.517], [4.711, 6.513, 19.594], [8.339, 6.533, 23.264], [3.087, 10.034, 23.262], [3.411, 4.785, 21.45], [4.974, 1.32, 17.498], [0.646, 6.536, 23.21], [2.352, 8.419, 17.824], [5.897, 3.034, 23.213], [0.689, 8.283, 21.252], [3.087, 3.034, 23.265], [1.939, 4.784, 22.837], [8.338, 10.034, 23.262], [7.192, 8.283, 22.839], [1.622, 3.33, 18.456], [1.94, 1.282, 22.838], [2.403, 6.231, 16.225], [0.688, 4.785, 21.251], [10.298, 9.993, 19.372], [0.849, 8.112, 19.175], [4.815, 3.012, 19.627], [3.41, 1.286, 21.449], [8.662, 8.284, 21.448], [8.659, 4.785, 21.448], [8.22, 8.136, 14.274], [4.452, 4.736, 17.644], [6.574, 8.713, 15.13], [4.208, 9.662, 15.624], [8.338, 3.036, 23.265], [5.938, 1.276, 21.256], [3.078, 5.552, 14.24], [0.687, 1.275, 21.254], [6.026, 4.791, 19.061], [7.728, 8.35, 17.513], [7.19, 1.282, 22.84], [8.544, 6.565, 17.937], [3.529, 6.511, 17.918], [0.441, 4.726, 19.137], [0.639, 1.455, 19.072], [8.383, 2.912, 16.967], [4.525, 3.036, 21.742], [1.165, 7.814, 15.929], [3.087, 6.534, 23.263], [5.938, 8.282, 21.255], [1.894, 6.253, 19.074], [9.776, 10.035, 21.736], [7.19, 4.784, 22.84], [3.41, 8.284, 21.448], [0.647, 3.036, 23.207], [4.525, 6.536, 21.739], [5.898, 10.035, 23.211], [0.646, 10.035, 23.21], [1.244, 9.728, 15.462], [8.801, -0.414, 17.655], [9.68, 3.308, 15.456], [9.776, 6.535, 21.736], [1.986, 7.447, 13.948], [6.936, 3.162, 15.605], [9.702, 5.116, 14.463], [7.737, 6.157, 14.435], [5.407, 1.519, 12.769], [1.112, 2.575, 15.082], [6.153, 5.152, 15.328], [7.499, 1.047, 17.18], [7.777, 2.699, 11.454], [9.606, 4.81, 17.648], [9.158, 9.794, 15.252], [0.037, 9.014, 13.194], [3.492, 2.786, 17.894], [3.698, 10.068, 17.649], [9.955, 7.063, 15.21], [5.078, 1.724, 15.074], [7.321, 6.431, 19.484], [1.368, 4.519, 14.305], [4.471, 4.176, 14.604], [6.273, 8.36, 19.17]]}, "run_times": ["melt and quench of 2 cells with the learned potential PET-MAD, 64 runs (164 atoms): 2,007 to 5,425 s each on 4 vCPUs (AMD EPYC, Intel Xeon).", "r²SCAN relaxation, 127 runs (164 atoms): 134 to 1,088 s each on 16 vCPUs (AMD EPYC, Intel Xeon).", "HSE06 single point, 4 runs (164 atoms): 428 to 749 s each on 16 vCPUs (AMD EPYC)."]}